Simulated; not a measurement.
{"formula": "Y4Co3Cu", "space_group": "Pmm2", "property": "plasma frequency and Fermi velocity", "method": {"name": "r²SCAN", "program": "The DFT code and BoltzTraP2 26.3.1", "known_error": "In our tests on 28 metals, its plasma frequencies missed the measured ones by 13% in the median and were mostly too high, most of all in the magnets Fe and FeSn, at 1.7 and 2.6 times the measured."}, "notes": ["BoltzTraP2 interpolated the bands from 450 irreducible k-points. The sums over the Fermi surface are at 300 K, without spin–orbit coupling, averaged over magnetic domains. The plasma frequency is Drude's, unscreened. All electrons are taken to have one mean free path λ, which isn't calculated. Correlations that make electrons heavier are left out.", "These are the figures of the magnetic order that is given, and can change much with that order.", "The remaining notes are on the crystal's structure and ground state.", "r²SCAN puts the magnetic metals Cr, Fe and Co too low in energy beside many of their compounds, so one that has been made can seem unstable, most of all where that element is among its competing phases.", "r²SCAN can give a metal moments that are too large, or that the real one lacks, and can choose the wrong order."], "caution": "The crystal's structure or ground state is in some doubt; see the notes after the results.", "values": {"plasma_frequency_eV": 1.56, "rms_fermi_velocity_1e5_m_per_s": 1.89, "resistivity_times_mean_free_path_1e-16_ohm_m2": 42.1, "lowest_plasma_frequency_eV": 1.43, "highest_plasma_frequency_eV": 1.76, "resistivity_times_mean_free_path_along_best_axis_1e-16_ohm_m2": 37.1, "resistivity_times_mean_free_path_along_worst_axis_1e-16_ohm_m2": 50.5}, "structure": {"cell": {"a": 3.92, "b": 4.054, "c": 10.605}, "sites": [["Y", "1a", 0, 0, 0], ["Y", "1b", 0, 0.5, 0.4975], ["Y", "1c", 0.5, 0, 0.2858], ["Y", "1d", 0.5, 0.5, 0.7797], ["Co", "1a", 0, 0, 0.6945], ["Co", "1b", 0, 0.5, 0.208], ["Co", "1c", 0.5, 0, 0.59], ["Cu", "1d", 0.5, 0.5, 0.0742]], "relaxed_in": "r²SCAN", "starting_structure": "a calculated one from the Alexandria database"}, "ground_state": {"method": "r²SCAN", "program": "dft", "energy_above_hull_meV_per_atom": 54, "magnetic_order": "antiferromagnetic"}, "notes_on_the_results": {"notes": ["The plasma frequency is 1.76 eV along c, 1.48 along b and 1.43 along a, with a root mean square of 1.56. On their own k-mesh, these sums have 0.55 states per eV and atom at the Fermi level.", "The resistivity times λ is 37.1 × 10⁻¹⁶ Ω m² along c, 40.8 along b and 50.5 along a, with a harmonic mean of 42.1.", "The remaining notes are on the crystal's structure and ground state.", "In its magnetic order, a distortion shifts atoms by up to 0.03 Å, which is averaged out in the structure that is given."]}, "run_times": {"this_property": ["r²SCAN single point with band energies, 6 runs (16 atoms, 270 k-points, spin-polarised): from 65 s (bands at 65 k-points) to 2.7 min (bands at 320 k-points) on 16 vCPUs (AMD EPYC), summing to 12 min.", "BoltzTraP2, band interpolation and Boltzmann transport, 3 runs (16 atoms, 20 bands): from 6 s (65 irreducible k-points) to 12 s (180 irreducible k-points) on 4 vCPUs (Intel Xeon), summing to 26 s.", "Together these used 3.3 vCPU-hours."]}}